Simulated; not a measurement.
{"material": "an amorphous solid of 51.0% B₂O₃, 40.0% BaO, 9.0% Al₂O₃ by moles", "nominal_atomic_percent": {"Al": 4.74, "B": 26.84, "Ba": 10.53, "O": 57.89}, "how_its_cells_were_made": "The learned potential PET-MAD-S 1.6 cooled 6 melts of about 101 atoms (starting temperature 3200 to 3700 K) at 89 to 100 K/ps, with its pressure corrected to DFT's, to 45% of their starting temperature, and then to 300 K in a few ps. VASP, in r²SCAN+rVV10 without spin, then relaxed each glass's atoms and volume at 0 K. Springs kept the hot anions from pairing. So fast a quench leaves more disorder than a real glass has, and the composition may really crystallise or unmix.", "caution": "Some of these results are doubtful; see the notes after them.", "cell": "Number 4 of 6. One cell's values scatter about the glass's.", "atoms_in_the_cell": {"Al": 5, "B": 27, "Ba": 11, "O": 59}, "structure": {"method": "A learned potential's quench, last relaxed in r²SCAN+rVV10 by our DFT code.", "cubic_cell_side_angstrom": 11.114, "positions_angstrom": {"Al": [[0.04, 5.73, 6.14], [2.65, 6.17, 9.1], [10.77, 6.01, 9.15], [10.62, 2.39, 2.47], [11.1, 10.99, 0.79]], "B": [[3.15, 2.43, 5.14], [9.52, 4.18, 10.41], [8.62, 0.55, 2.31], [2.11, 7.82, 5.68], [9.33, 7.03, 4.43], [6.74, 0.6, 9.54], [7.75, 9.84, 8.7], [3.8, 8.77, 5.47], [2.23, 10.16, 2.0], [4.53, 7.37, 7.29], [7.83, 5.28, 4.25], [4.11, 10.35, 3.51], [1.1, 1.53, 6.82], [0.79, 3.09, 4.96], [8.06, 0.56, 5.53], [9.39, 10.35, 10.4], [10.09, 0.97, 7.8], [9.01, 1.77, 9.99], [9.29, 4.57, 2.46], [3.69, 5.72, 0.54], [2.52, 10.31, 10.71], [3.6, 3.76, 8.33], [7.17, 4.95, 1.26], [5.48, 5.24, 7.94], [8.3, 7.59, 8.83], [6.32, 10.43, 2.36], [7.28, 5.47, 9.82]], "Ba": [[5.46, 6.97, 3.64], [5.98, 2.56, 3.95], [1.22, 2.62, 10.14], [5.3, 2.9, 10.99], [8.97, 8.12, 1.47], [1.97, 5.17, 2.85], [5.12, 8.53, 10.84], [11.05, 10.3, 4.41], [0.82, 9.25, 8.46], [8.48, 3.9, 7.05], [4.26, 0.17, 7.7]], "O": [[4.52, 4.4, 7.46], [1.37, 11.02, 10.61], [9.92, 10.79, 7.92], [4.01, 1.51, 5.51], [3.95, 6.55, 1.61], [8.54, 4.79, 9.63], [9.4, 2.89, 10.83], [5.06, 10.97, 2.75], [0.3, 2.25, 4.04], [8.16, 9.81, 10.06], [2.77, 10.46, 3.24], [1.74, 0.8, 7.69], [6.68, 5.27, 0.02], [6.38, 4.77, 8.85], [3.85, 2.57, 8.89], [6.49, 9.14, 2.05], [8.56, 5.2, 1.45], [1.01, 7.19, 6.05], [3.19, 4.45, 0.68], [3.21, 3.38, 4.2], [9.54, 10.69, 2.02], [2.43, 9.17, 5.97], [7.54, 1.64, 5.93], [5.58, 0.37, 10.14], [1.74, 2.43, 5.87], [3.18, 7.41, 4.9], [8.98, 1.8, 2.66], [10.82, 1.57, 6.7], [8.74, 4.37, 3.7], [9.63, 0.57, 10.6], [2.48, 4.49, 8.62], [1.13, 6.86, 9.46], [3.06, 10.07, 0.9], [4.77, 8.47, 6.48], [6.85, 4.91, 5.05], [8.56, 10.64, 5.02], [0.57, 4.41, 5.1], [8.06, 6.64, 3.84], [6.36, 4.44, 2.17], [10.08, 7.93, 3.8], [9.62, 7.33, 8.88], [7.56, 1.65, 9.9], [10.55, 4.15, 2.2], [9.61, 6.28, 5.54], [7.23, 0.35, 2.31], [3.87, 6.26, 10.37], [0.91, 9.93, 1.96], [10.78, 5.08, 7.68], [0.43, 1.52, 1.34], [3.34, 7.22, 7.87], [7.36, 6.91, 9.59], [3.17, 9.77, 9.66], [5.6, 6.52, 7.46], [7.8, 8.65, 8.06], [10.7, 4.84, 10.49], [7.05, 10.94, 8.35], [4.51, 9.54, 4.52], [10.36, 9.56, 10.9], [9.64, 1.97, 8.66]]}}, "density": {"method": "The volume that VASP's r²SCAN+rVV10 gave after the learned potential's quench.", "known_error": "It was 4% from the measured density (root mean square) in 45 oxide glasses and dense films.", "g_per_cm3": 3.49}, "thermal_conductivity": {"method": "Calculated by the harmonic theory of Allen and Feldman, in r²SCAN+rVV10 without spin, by our plane-wave PAW DFT code. That relaxed the cell's atoms again at its volume, to 0.003 eV/Å, and found its force constants by perturbation theory, at 500 eV and Γ. They were interpolated to 4×4×4 wavevectors, with the long-ranged forces of the Born charges. A mode's diffusivity sums its couplings to the others by the heat flux, and we gave that sum's delta function a Gaussian's standard deviation of 1.6 meV, which is four spacings of the lower half of the modes. The modes have Bose–Einstein statistics, and the structure is frozen at every temperature. Anharmonicity, the long free paths of sound waves, any electrons' heat and a film's interfaces are left out.", "known_error": "It usually reads low, and it failed its check on films. For about 55 bulk oxide glasses at room temperature, it gave a median 0.8 of the measured value, and 0.65 to 1.1 for eight in ten. About a quarter of those were measured as diffusivities, which we multiplied by our own heat capacities. For 19 oxide and nitride films the median was 0.8 too, but that range was 0.5 to 1.6, and it predicted the changes between one laboratory's films no better than assuming none. In–Zn and In–Ga–Zn oxides read 0.45 to 0.75, and no oxide of Hf or Zr could be checked. Other temperatures are nearly unchecked, and the cold values can be much lower still, as Si₃N₄'s was at 100 K.", "cautions": ["Some of these results are doubtful; see the notes after them."], "at_300_k_w_per_m_k": 0.464, "along_x_y_and_z_at_300_k_w_per_m_k": [0.514, 0.453, 0.425], "by_temperature_w_per_m_k": {"100 K": 0.281, "150 K": 0.35, "200 K": 0.399, "250 K": 0.435, "300 K": 0.464, "400 K": 0.507, "500 K": 0.536, "600 K": 0.557}, "notes_on_the_results": {"cautions": ["In this cell, some interpolated modes away from Γ are imaginary, and are left out."]}}, "dielectric_response": {"method": "Perturbation theory in r²SCAN+rVV10 by our DFT code, on a shifted 2×2×2 mesh, with the ions' part from the harmonic modes at Γ. One soft mode can dominate that part in a cell.", "known_error": "These weren't themselves checked against measurements. In 356 oxide cells both constants were a median 2% above those of a method in VASP, whose static constant erred by about 25% against measured oxides. That one was 1.6 to 1.8 times too high for five of nine films with much La or Zr, and only 0.4 to 0.6 of the four highest measured constants, those of Nb₂O₅, SrTa₂O₆, LaLuO₃ and a bismuth borate.", "electronic_dielectric_constant": 2.63, "static_dielectric_constant": 9.28, "mean_born_charges_e": {"Al": 2.7, "B": 2.12, "Ba": 2.64, "O": -1.69}}, "notes_on_the_results": {"caution": ["In this cell, as last relaxed in r²SCAN+rVV10 by our DFT code, boron has only two neighbours within 2 Å at 1 of 27 sites. The learned potential's fast quench often leaves such atoms, which a real glass needn't have. In r²SCAN+rVV10, cells with them typically have a harmonic mode at 1,800 to 2,100 cm⁻¹, which cells without them lack."]}, "run_times": ["r²SCAN+rVV10 relaxation, perturbation theory with a field and Allen–Feldman sums in our DFT code (102 atoms): 427 s on 16 vCPUs (AMD EPYC)."]}